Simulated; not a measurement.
{"formula": "Y2Ir3Al5", "space_group": "Cmc2_1", "property": "relaxed structure and formation energy", "method": {"name": "r²SCAN", "program": "dft", "known_error": "On alloys and other crystals with few anions or none in our tests, it missed measured formation enthalpies by 0.05 eV per atom and volumes by 1.5% on average. Its competing phases and elements may have used any of our builds. Put on one zero, their energies agreed within 0.13 meV per atom in nine of ten, but about one magnetic run in fifty ended in another state."}, "notes": ["A learned potential took the relaxation's first steps, and DFT finished it. No distortion of lower symmetry was looked for, except any that an order of spins or orbitals brings, so the crystal may be unstable against one.", "The values with spin–orbit coupling rest on a further run, with no atom moved. All the others leave it out.", "The hull is built from a list of measured and predicted phases of these elements, in the same method. Most of those were relaxed by a learned potential and then loosely by DFT, which in a few left the potential's cell as it was.", "In our tests the cohesive energies of 22 transition metals missed by 0.4 eV per atom on average, and a compound carries its elements' errors in proportion.", "The states at the Fermi level are averaged over about 0.1 eV.", "A label such as Y1 counts that element's sites, in the structure's order.", "The formation energy is relative to hcp Y (ferromagnetic in r²SCAN, unlike the real metal; the moments lower that metal by about 40 meV per Y atom), fcc Ir and fcc Al.", "Our list of phases has no other structure of this formula, so none was compared."], "structure": {"cell": {"a": 4.254, "b": 24.724, "c": 6.772}, "sites": [["Y", "4a", 0, 0.0231, 0], ["Y", "4a", 0, 0.3244, 0.0702], ["Ir", "4a", 0, 0.1098, 0.7501], ["Ir", "4a", 0, 0.2724, 0.5919], ["Ir", "4a", 0, 0.4512, 0.784], ["Al", "4a", 0, 0.0976, 0.3781], ["Al", "4a", 0, 0.2064, 0.8911], ["Al", "4a", 0, 0.2148, 0.285], ["Al", "4a", 0, 0.3725, 0.5265], ["Al", "4a", 0, 0.445, 0.1673]], "relaxed_in": "r²SCAN", "before_relaxation": {"source": "a calculated one from the Alexandria database", "space_group": "Cmc2_1", "cell": {"a": 4.276, "b": 24.822, "c": 6.8}, "sites": [["Y", "4a", 0, 0.0224, 0], ["Y", "4a", 0, 0.3242, 0.0679], ["Ir", "4a", 0, 0.1097, 0.7508], ["Ir", "4a", 0, 0.272, 0.5865], ["Ir", "4a", 0, 0.4516, 0.7858], ["Al", "4a", 0, 0.0988, 0.3742], ["Al", "4a", 0, 0.2065, 0.8859], ["Al", "4a", 0, 0.213, 0.281], ["Al", "4a", 0, 0.3727, 0.527], ["Al", "4a", 0, 0.4452, 0.1693]]}}, "values": {"formation_energy_eV_per_atom": -0.894, "energy_above_hull_meV_per_atom": 90, "cohesive_energy_eV_per_atom": 5.65, "band_gap_eV": 0.0, "states_at_fermi_level_per_eV_per_atom": 0.45, "unenhanced_sommerfeld_coefficient_mJ_per_K2_per_mol_of_atoms": 1.06, "density_g_per_cm3": 8.29, "volume_Å3_per_atom": 17.81, "magnetic_order": "none", "formation_energy_with_spin_orbit_eV_per_atom": -0.884, "band_gap_with_spin_orbit_eV": 0.0, "states_at_fermi_level_with_spin_orbit_per_eV_per_atom": 0.48, "dimensions_of_bonding": 3, "is_polar": true, "nearest_neighbours_Å": {"Ir–Al": 2.51, "Y–Ir": 2.73}, "neighbours": {"Y1": "5 Ir (1 at 2.73, 2 at 2.94 and 2 at 3.13 Å), 8 Al at 3.09 to 3.35 Å and 2 Y at 3.57 Å", "Y2": "5 Ir (2 at 2.94, 2 at 3.20 and 1 at 3.48 Å) and 10 Al at 3.03 to 3.31 Å", "Ir1": "6 Al at 2.54 to 2.87 Å and 3 Y (1 at 2.73 and 2 at 2.94 Å)", "Ir2": "7 Al at 2.51 to 2.60 Å and 3 Y (2 at 3.20 and 1 at 3.48 Å)", "Ir3": "5 Al at 2.53 to 2.68 Å and 4 Y (2 at 2.94 and 2 at 3.13 Å)", "Al1": "3 Ir (2 at 2.53 and 1 at 2.54 Å), 5 Al (1 at 2.97, 2 at 3.08 and 2 at 3.28 Å) and 4 Y (1 at 3.10 and 3 at 3.15 Å)", "Al2": "4 Ir (1 at 2.57, 2 at 2.58 and 1 at 2.60 Å), 5 Al (1 at 2.68, 2 at 2.97 and 2 at 3.03 Å) and 3 Y (2 at 3.13 and 1 at 3.16 Å)", "Al3": "3 Ir at 2.52 Å, 4 Al (1 at 2.68 and 3 at 2.97 Å) and 3 Y (2 at 3.03 and 1 at 3.07 Å)", "Al4": "4 Ir (1 at 2.51, 1 at 2.61 and 2 at 2.87 Å), 5 Al (1 at 3.02, 2 at 3.03 and 2 at 3.28 Å) and 3 Y (1 at 3.31 and 2 at 3.35 Å)", "Al5": "4 Ir (2 at 2.58, 1 at 2.60 and 1 at 2.68 Å), 3 Al (1 at 3.02 and 2 at 3.08 Å) and 5 Y (1 at 3.05, 2 at 3.09 and 2 at 3.20 Å)"}, "lowest_mixture_of_other_formulas": [{"formula": "Y2Ir3Al9", "space_group": "Cmcm", "share_of_atoms": 0.467, "formation_energy_eV_per_atom": -0.941, "structure_is_from": "the Materials Project"}, {"formula": "YIrAl", "space_group": "Pnma", "share_of_atoms": 0.4, "formation_energy_eV_per_atom": -1.014, "structure_is_by_analogy": true}, {"formula": "IrAl", "space_group": "Pm-3m", "share_of_atoms": 0.133, "formation_energy_eV_per_atom": -1.037, "structure_is_from": "the Materials Project"}], "energy_above_that_mixture_meV_per_atom": 90}, "notes_on_the_results": {"notes": ["No lower state came from starting with parallel or opposed spins."]}, "run_times": {"relaxation_and_ground_state": ["The learned potential PET-MAD, first guess at the structure, which DFT may not use (20 atoms): 11 s on 4 vCPUs (AMD EPYC).", "r²SCAN single point, 2 runs (20 atoms): 35 s (120 k-points, light settings) and 49 s (36 k-points, spin-polarised) on 4 vCPUs (Intel Xeon).", "r²SCAN single point, 10 runs (20 atoms): from 12 s to 54 s (both of those: 120 k-points, spin-polarised, light settings) on 16 vCPUs, summing to 5.1 min.", "r²SCAN relaxation, 2 runs (20 atoms): 33 s (120 k-points, 7 steps) and 84 s (336 k-points, 5 steps) on 16 vCPUs (Intel Xeon).", "r²SCAN single point with band energies (20 atoms, 120 k-points, bands at 125 k-points): 61 s on 16 vCPUs (Intel Xeon).", "r²SCAN single point with density of states (20 atoms, 100 k-points, 800-point k-mesh for the density of states): 19 s on 16 vCPUs (AMD EPYC).", "r²SCAN+SOC single point with density of states (20 atoms, 100 k-points, 800-point k-mesh for the density of states): 75 s on 16 vCPUs (AMD EPYC).", "Together these used 2.7 vCPU-hours."]}}